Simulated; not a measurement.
{"formula": "Sc3Mg2Pd", "space_group": "Cmmm", "property": "Bader charges", "method": {"name": "r²SCAN, with Bader's analysis of the density", "program": "our DFT code", "known_error": "In our tests on over 100 crystals, our DFT code's and VASP's mean charges of an element differed by 0.01 e in the median, and by about 0.3 e at most, in perchlorates, where our DFT code's match a calculation with all the electrons."}, "notes": ["Sites are numbered by element in the order of the structure's list, and are given only where an element's atoms differ by 0.05 e or more.", "A Bader charge is not an oxidation state: in a salt it's usually smaller, and in an alloy it also counts how the atoms share the space.", "Our own script averages the atoms' charges, and gives any maximum of the density on a bond between two like atoms of a non-metal or metalloid to those atoms.", "Electrons between the atoms, as in an electride, count as an atom's unless the density has a maximum there."], "structure": {"cell": {"a": 4.807, "b": 14.621, "c": 7.299}, "sites": [["Sc", "4k", 0, 0, 0.2663], ["Sc", "8n", 0, 0.325, 0.2856], ["Mg", "2b", 0.5, 0, 0], ["Mg", "2c", 0.5, 0, 0.5], ["Mg", "4i", 0, 0.1673, 0], ["Pd", "4j", 0, 0.1464, 0.5]], "relaxed_in": "r²SCAN", "starting_structure": "a calculated one from the Alexandria database"}, "values": {"mean_charges_e": {"Sc": 1.2, "Mg": -0.2, "Pd": -3.2}, "charges_of_unlike_sites_e": {"Sc1": 1.17, "Sc2": 1.22, "Mg1": -0.48, "Mg2": 0.47, "Mg3": -0.4}, "mean_basin_volumes_Å3": {"Sc": 15.2, "Mg": 22.2, "Pd": 38.4}}, "ground_state": {"method": "r²SCAN", "program": "our DFT code", "energy_above_hull_meV_per_atom": 37, "magnetic_order": "none"}, "run_times": {"this_property": ["Our DFT code, r²SCAN single point with Bader charges (12 atoms, 360 k-points): 14 s on 16 vCPUs (AMD EPYC)."]}}